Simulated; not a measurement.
{"formula": "CuPtSbO6", "space_group": "C2/c", "property": "Bader charges", "method": {"name": "r²SCAN+U (U = 3 eV on Cu), with Bader's analysis of the density", "program": "our DFT code", "known_error": "In our tests on over 100 crystals, our DFT code's and VASP's mean charges of an element differed by 0.01 e in the median, and by about 0.3 e at most, in perchlorates, where our DFT code's match a calculation with all the electrons."}, "notes": ["Sites are numbered by element in the order of the structure's list, and are given only where an element's atoms differ by 0.05 e or more.", "A Bader charge is not an oxidation state: in a salt it's usually smaller, and in an alloy it also counts how the atoms share the space.", "Our own script averages the atoms' charges, and gives any maximum of the density on a bond between two like atoms of a non-metal or metalloid to those atoms.", "The values leave out spin–orbit coupling.", "The remaining notes are on the crystal's structure and ground state.", "In our tests on ten oxides and oxychlorides of divalent Cu, the gap in r²SCAN with a U missed measured ones by 0.4 eV on average, and was from 1.0 too narrow to 0.4 too wide.", "With spin–orbit coupling a gap in r²SCAN+U is usually too narrow, so it needn't be nearer the real one than the gap without.", "r²SCAN+U can choose the wrong magnetic order, or give one to a crystal that really has none.", "Where Cu is beyond divalent, the gap and the moments can be false: r²SCAN with a U gave both to LaCuO₃, whose films are paramagnetic metals (Wang et al., arXiv:2504.07369, 2025).", "With a U, an order of the d orbitals can distort a crystal far more than it really does."], "structure": {"cell": {"a": 5.409, "b": 8.697, "c": 8.73, "beta": 97.46}, "sites": [["Cu", "4a", 0, 0, 0], ["Pt", "4e", 0, 0.331, 0.25], ["Sb", "4e", 0, 0.6733, 0.25], ["O", "8f", 0.1209, 0.4974, 0.1292], ["O", "8f", 0.1587, 0.1689, 0.1304], ["O", "8f", 0.16, 0.1722, 0.6285]], "relaxed_in": "r²SCAN+U (U = 3 eV on Cu)", "starting_structure": "a calculated one from the Alexandria database"}, "values": {"mean_charges_e": {"Cu": 1.33, "Pt": 1.75, "Sb": 3.01, "O": -1.02}, "charges_of_unlike_sites_e": {"O1": -0.91, "O2": -1.06, "O3": -1.07}, "mean_basin_volumes_Å3": {"Cu": 9.7, "Pt": 12.0, "Sb": 9.2, "O": 11.8}}, "ground_state": {"method": "r²SCAN+U", "program": "our DFT code", "energy_above_hull_meV_per_atom": 99, "magnetic_order": "antiferromagnetic"}, "notes_on_the_results": {"notes": ["The remaining notes are on the crystal's structure and ground state.", "The crystal's relaxation began in space group P-31c with 18 atoms in the primitive cell, and didn't keep that symmetry."]}, "run_times": {"this_property": ["Our DFT code, r²SCAN+U single point with Bader charges (36 atoms, 216 k-points, spin-polarised): 83 s on 16 vCPUs (AMD EPYC)."]}}